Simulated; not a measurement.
{"film": "amorphous In–Ga–Zn oxide (In:Ga:Zn = 1:3:6)", "defect": "an oxygen vacancy", "series": "Oxygen vacancies in amorphous In–Ga–Zn oxide (In:Ga:Zn = 1:3:6), from site to site", "method": "Plane-wave PAW DFT in our DFT code, at the one k-point (¼, ¼, ¼) and at the film's own fixed lattice. r²SCAN found the structures, with the middle of a smooth cutoff at 330 eV in the searches and then at 540 eV. HSE06, DD-PBE0 and HISS are single points at those structures, at 510 eV. DD-PBE0 has 1/ε∞ = 0.288 of exact exchange, by the film's calculated ε∞, and HISS is a double range-separated hybrid. An even number of electrons was relaxed without spin, and then tested for a lower magnetic state in r²SCAN, but in the hybrids only at saddles with a narrow gap. \"HSE06, relaxed\" is no single point, but has each structure converged again in HSE06. At each charge DFT relaxed starting structures about the site, and for a full shell that stayed there a learned potential proposed more. The lowest form at the site was taken, which needn't be the lowest in the cell. Where hops were searched, it then settled, step by step, into any lower minimum that it reaches with its electrons kept, either over less than 0.2 eV or, if that minimum is no hop away, by a way no higher than its lowest hop. Values are for the settled form unless they say otherwise. A vacancy lies at that O site of the perfect film which is left over when all O are matched to those by the least movement, so it can move while trapped electrons stay on some of the same metals. An ionised one often settles at another site, and its main level then includes that move. Annealing, which wasn't done, would let an ionised one find lower sites and the glass close up further about it, and so raise its levels. A formation energy has the Fermi level at the conduction edge, counts O from ½O₂ and H from ½H₂ at rest, and has Kumagai and Oba's correction for a charge's images. A level (q/q′) is the Fermi level at which those charges tie. Levels are counted from the same method's conduction edge in the perfect cell, with its atoms at rest, so a negative one is in the gap and a positive one in the band. That edge is at Γ, from a 2×2×2 mesh. Electrons that spread over more than a quarter of the atoms are the band's, and give no value. Atoms' shares and charges, lengths and harmonic wavenumbers are r²SCAN's. A free energy adds the ideal gas and three modes for each atom that comes or goes, and no other change in the film's vibrations or edges. To see whether the glass itself had relaxed, each full shell's form was undone, with any missing O put back in the best of up to 25 holes. A form one hop away wasn't, and may include such a gain. It's the end of one of the lowest few hops, and others may end lower. In, Ga and Zn count as bonded to O within 2.65, 2.35 and 2.5 Å, and to H within 2.45, 2.2 and 2.25. A bond to O is broken or made if it passes that by 0.15 Å on both sides. Coordinates are in Å from the O, the vacant site, the H or the middle of two H.", "film's_making": "The film is modelled by 8 cubic, periodic and stoichiometric cells of 154 atoms, with no surface and no hydrogen of their own. A learned potential cooled each from a melt, at 10 K/ps from 1,900 to 700 K, at no pressure. r²SCAN relaxed the cells to zero pressure, though a cube keeps a shear stress of about 1 GPa, and aged them: it put a vacancy (neutral, and +2) or a proton at each O, or a hydride beside each metal atom, relaxed, undid that and relaxed again, and kept any form that was over 0.04 eV lower with no O–O or metal–metal bond. A wider search can still find lower ones. A sputtered or ALD film isn't made so, and its structure may differ.", "known_errors": "At 34 sites r²SCAN's search was repeated with twice the effort and another seed. Of their 60 forms, 49 kept their energy within 0.05 eV. Seven came out lower, by up to 0.4 eV (about 30% of r²SCAN's gap), and four higher, by up to 0.75. Forms in five compositions were relaxed again in cells eight times as large, in r²SCAN at the lower cutoff and with no new search. Some bare vacancies then gave their electrons to the band, and fell by 0.4 to 1.5 eV (30% of r²SCAN's gap or more), so the small cell can hold forms that a film wouldn't. They were all three neutral ones whose filled level lay within 0.3 eV of the conduction edge, three of 13 from there to 0.7, and seven of nine at +1 within 0.6, but none of 13 deeper forms. With electrons kept at the defect, 39 levels moved by 0.05 eV (root mean square; 4% of that gap), and 81 formation energies by 0.06, but 20 others, in which more than five atoms move over 0.5 Å, by 0.18 (15%). At the same structures, 16 r²SCAN levels differed in VASP by 0.04 eV, and 40 formation energies by 0.07 (root mean squares; 3 and 5% of the gap). From each method's conduction edge, 29 levels lay on average 0.57 eV higher in r²SCAN than in the RPA with G₀W₀'s edge, and 0.40 higher in HSE06 (19 and 14% of G₀W₀'s gap). DD-PBE0's and HISS's differed from the RPA's by 2 and 5% of it (root mean squares), though their gaps are 17% wider. Where the ionised vacancy barely stays at its site, how far it settles depends on the search. ", "lab_check": "We found no measured thermodynamic level or formation energy of this defect in an amorphous film, so those and their trends with composition are unchecked. In crystalline ZnO, each method makes the vacancy deep, with no stable +1 charge, as is observed. Its filled level's depth there was 32% (1.0 eV) less than its absorption peak's energy in HSE06, which misses our bar of 0.8 eV, and 9 to 11% less in DD-PBE0 and HISS. With no bar set, 53 neutral vacancies' filled levels in amorphous InGaZnO₄ were compared with the mean optical depths of states in two sorts of transistor, which were put down to vacancies only by comparison with DFT. On average HSE06's were 17 and 31% too shallow, DD-PBE0's 36 and 13% too deep, and HISS's within 15%. HSE06's gap of amorphous InGaZnO₄ is 21% under measured ones, and DD-PBE0's and HISS's are 8 to 9% over.", "cell": {"atoms": "In7 Ga21 Zn42 O84", "side_Å": 12.47, "film's_density_g/cm³": 5.44}, "site": "cell 4, site 108 (InGa2Zn), an O that was chosen at random, apart from its cell's others, but its defect then led to a lower form of the cell, in which it needn't be a typical one", "that_O_in_the_perfect_film": {"its_metals_(and_how_many_O_each_has)": "Ga at 1.87 Å (4 O), Ga at 1.91 Å (4 O), Zn at 1.98 Å (4 O), In at 2.51 Å (6 O)", "Bader_charge_e": -1.33, "electron's_potential_energy_over_the_mean_at_O_eV": -0.67, "atoms_within_3.5_Å_xyz": "O 0.00 0.00 0.00; Ga 0.67 -1.74 -0.09; Ga 0.48 0.79 -1.67; Zn -1.96 0.15 0.25; In 1.00 1.81 1.43; O 1.23 2.19 -0.77; O 0.05 -2.35 -1.74; O -0.33 -2.72 1.09; O -1.05 0.21 -2.76; O 2.04 0.22 2.21; O -2.52 -1.52 -0.69; O 2.51 -1.65 -0.35; O -2.34 1.75 -0.86; Ga -1.50 -1.54 -2.26; O -2.64 0.25 1.99; O 1.63 0.11 -2.91"}, "cell's_gap_eV": {"r²SCAN": 1.45, "HSE06": 2.63, "DD-PBE0": 3.7, "HISS": 3.52, "HSE06, relaxed": 2.72}, "calculated_static_permittivity_in_the_correction": 11.7, "charges": [{"charge": "+2", "starting_structures": "28, of which 5 went to another place or bonding", "has_settled_at_another_O_site": {"its_metals_(and_how_many_O_each_has)": "Zn at 1.88 Å (4 O), Zn at 1.99 Å (4 O), In at 2.05 Å (6 O)", "Bader_charge_e": -1.25, "electron's_potential_energy_over_the_mean_at_O_eV": 0.74}, "from_the_chosen_site_Å": 3.01, "film's_change": {"furthest_move": "O by 2.91 Å", "move_over_0.5_Å": "4 O and 3 Zn", "bonds_broken": "4 Zn–O", "bonds_made": "2 Ga–O and 2 Zn–O"}, "atoms_within_3.5_Å_xyz": "O -1.48 0.63 0.85; In -1.06 1.63 -0.86; Zn 1.72 1.20 1.00; O 2.66 0.16 -0.26; O 0.58 2.63 0.35; O -1.95 -0.23 -2.15; Zn 2.20 -1.16 -1.64; O 0.54 -1.84 -2.61; Ga -1.29 -1.98 -2.29; Zn -3.25 -0.03 1.02; Zn -1.74 1.41 2.67", "formation_energy_eV": {"r²SCAN": 3.33, "HSE06": 3.67, "DD-PBE0": 4.61, "HISS": 4.62, "HSE06, relaxed": 3.69}, "of_which_the_images'_correction_in_r²SCAN_eV": 0.52, "formation_energy_at_the_chosen_site,_before_it_settles_eV": {"r²SCAN": 4.47, "HSE06": 4.86, "DD-PBE0": 5.84, "HISS": 5.92, "HSE06, relaxed": 4.91}}, {"charge": "+1", "starting_structures": "6, of which 2 gave electrons to the conduction band", "trapped_electrons": {"of_the_highest_filled_level": "Zn with 3 O has 18% (and gains 0.28 e), Ga with 4 O has 9% (and gains 0.15 e), In with 5 O has 4% (and gains 0.06 e)", "closest_of_those_metals": "Zn–Ga at 3.17 Å, against 3.26 in the perfect film"}, "film's_change": {"furthest_move": "O by 1.16 Å", "move_over_0.5_Å": "1 O, 1 Ga and 2 Zn", "bonds_broken": "3 Zn–O", "bonds_made": "2 Ga–O and 1 Zn–O"}, "trapped_electrons'_Kohn–Sham_level_eV": {"r²SCAN": -0.28, "HSE06": -0.68, "DD-PBE0": -1.54, "HISS": -1.02, "HSE06, relaxed": -0.85}, "formation_energy_eV": {"r²SCAN": 4.55, "HSE06": 4.72, "DD-PBE0": 5.29, "HISS": 5.59, "HSE06, relaxed": 4.75}, "of_which_the_images'_correction_in_r²SCAN_eV": 0.13}, {"charge": "0", "starting_structures": "36", "trapped_electrons": {"of_the_highest_filled_level": "Ga with 3 O has 11% (and gains 0.59 e), Ga with 3 O has 9% (and gains 0.51 e), Zn with 3 O has 7% (and gains 0.21 e)", "closest_of_those_metals": "Ga–Ga at 2.51 Å, against 2.98 in the perfect film"}, "film's_change": {"furthest_move": "Zn by 0.33 Å", "bonds_broken": "1 Zn–O"}, "atoms_within_3.5_Å_xyz": "Ga 0.46 0.57 -1.50; Ga 0.56 -1.57 -0.18; Zn -1.75 0.11 0.19; O 1.24 1.98 -0.59; In 1.07 1.97 1.57; O -0.32 -2.62 1.06; O -2.29 1.70 -0.85; O 2.45 -1.66 -0.35; O -1.04 0.17 -2.79; O 1.97 0.24 2.23; O -2.49 -1.50 -0.72; O -0.01 -2.43 -1.76; O -2.51 0.25 1.91; Ga -1.51 -1.58 -2.33; O 1.63 0.13 -2.86", "trapped_electrons'_Kohn–Sham_level_eV": {"r²SCAN": -1.45, "HSE06": -2.3, "DD-PBE0": -3.3, "HISS": -2.99, "HSE06, relaxed": -2.25}, "formation_energy_eV": {"r²SCAN": 4.11, "HSE06": 3.89, "DD-PBE0": 3.97, "HISS": 4.34, "HSE06, relaxed": 3.9}, "a_lower_form_one_hop_away": {"hop": "the vacancy moves", "barrier_in_r²SCAN_eV": 0.83, "formation_energy_eV": {"r²SCAN": 3.43, "HSE06": 3.3, "DD-PBE0": 3.36, "HISS": 3.69, "HSE06, relaxed": 3.31}}}], "level_(+2/0)_from_the_conduction_edge_eV": {"r²SCAN": 0.39, "HSE06": 0.11, "DD-PBE0": -0.32, "HISS": -0.14, "HSE06, relaxed": 0.1}, "that_level_with_the_lower_forms_one_hop_away_eV": {"r²SCAN": 0.05, "HSE06": -0.18, "DD-PBE0": -0.62, "HISS": -0.47, "HSE06, relaxed": -0.19}, "stable_charge_at_the_conduction_edge,_before_any_hop": {"r²SCAN": "+2", "HSE06": "+2", "DD-PBE0": "0", "HISS": "0", "HSE06, relaxed": "+2"}, "those_methods_agree_on_it": false, "levels_with_every_charge_at_the_chosen_site_eV": {"(+2/0)": {"r²SCAN": -0.18, "HSE06": -0.48, "DD-PBE0": -0.93, "HISS": -0.79, "HSE06, relaxed": -0.5}, "(+2/+1)": {"r²SCAN": 0.08, "HSE06": -0.14, "DD-PBE0": -0.55, "HISS": -0.33, "HSE06, relaxed": -0.15}, "(+1/0)": {"r²SCAN": -0.44, "HSE06": -0.83, "DD-PBE0": -1.32, "HISS": -1.25, "HSE06, relaxed": -0.86}}, "correlation_energy_U_there,_the_second_electron's_level_less_the_first's_eV": {"r²SCAN": -0.51, "HSE06": -0.7, "DD-PBE0": -0.77, "HISS": -0.92, "HSE06, relaxed": -0.7}, "repeats": [{"method": "Exact exchange with RPA correlation in our DFT code, on r²SCAN's orbitals, with a screening cutoff of 200 eV and at the same k-point and structures. The program warns of so coarse a mesh, but in one InGaZnO₄ cell a 2×2×2 one moved a level and two barriers by under 0.01 eV (about 1% of a barrier). The gap and the edge are G₀W₀'s, on r²SCAN, with a 2×2×2 mesh and a screening cutoff of 100 eV, and the images' correction is r²SCAN's.", "cell's_gap_eV": 3.18, "level_(+2/0)_from_the_conduction_edge_eV": -0.21}], "notes": ["Adding this defect and undoing it lowered the cell by 0.12 eV in r²SCAN, so the search began again from the lower cell, in which the chosen O may have moved, and all values are counted from that.", "At charge +1, in r²SCAN, the highest filled level lies over the conduction edge or within 0.6 eV of it, so in a larger cell the band may take its electrons.", "In HSE06 and relaxed HSE06, the other charge is the stable one after that hop."], "note_on_the_runs": "A run of rough relaxations has up to four, with the time of all and the steps of the longest.", "run_times": ["rough r²SCAN relaxations of a search, in our DFT code, 33 runs (153 to 154 atoms): 46 to 748 s each on 8 vCPUs (AMD EPYC, Intel Xeon).", "relaxations with a learned potential, and not DFT, 4 runs (153 atoms): 5 to 7 s each on one shared H100.", "rough r²SCAN relaxations of a search, in our DFT code, 7 runs (154 atoms): 313 to 1,454 s each on 4 vCPUs (AMD EPYC 9755).", "r²SCAN relaxation and single point, in our DFT code, 5 runs (153 to 154 atoms): 12 to 21 s each on one H100.", "rough r²SCAN relaxations of a search, in our DFT code, 46 runs (153 to 154 atoms): 8 to 39 s each on one H100.", "single points in HSE06, DD-PBE0, HISS, with the search for lower states, in our DFT code, 5 runs (153 to 154 atoms): 35 to 84 s each on one H100.", "HSE06 relaxation and single point, in our DFT code, 5 runs (153 to 154 atoms): 20 to 52 s each on one H100.", "the molecule O₂ in each method, in our DFT code (2 atoms): 270 s on 8 vCPUs (AMD EPYC).", "r²SCAN force constants by finite differences, in our DFT code (154 atoms): 340 s on 8 vCPUs (AMD EPYC 9755).", "single point with r²SCAN, then GW, in our DFT code (154 atoms): 35 s on one H100.", "single point with r²SCAN, then the RPA, in our DFT code, 2 runs (153 atoms): 72 to 73 s each on one H100.", "single points in r²SCAN, HSE06, DD-PBE0, HISS, with the search for lower states, in our DFT code (154 atoms): 99 s on one H100.", "single points in HSE06, with the search for lower states, in our DFT code (154 atoms): 33 s on one H100.", "r²SCAN relaxation and single point, in our DFT code (154 atoms): 20 s on one H200."]}